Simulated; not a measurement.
{"formula": "LuVO4", "space_group": "I4_1/amd", "property": "relaxed structure and ground state", "method": {"name": "r²SCAN", "program": "dft", "in_general": "The crystal is relaxed with density functional theory in a plane-wave PAW code, using r²SCAN, a meta-GGA functional, with spin. DFT starts from a learned potential's guess (PET-MAD or PET-OMat) where that lies near the starting structure, and from the starting structure too where the guess goes far. A few collinear magnetic orders are tried wherever a moment survives, and the relaxation keeps the starting symmetry unless such an order lowers it. All this is at 0 K, for perfectly ordered crystals, without zero-point energy, spin–orbit coupling, a Hubbard U or long-range dispersion forces."}, "structure": {"origin_choice": 2, "cell": {"a": 7.016, "c": 6.215}, "sites": [["Lu", "4a", 0, 0.75, 0.125], ["V", "4b", 0, 0.25, 0.375], ["O", "16h", 0, 0.0631, 0.1996]], "relaxed_in": "r²SCAN", "starting_structure": "a measured one from the Crystallography Open Database", "before_relaxation": {"space_group": "I4_1/amd", "origin_choice": 2, "cell": {"a": 7.023, "c": 6.23}, "sites": [["Lu", "4a", 0, 0.75, 0.125], ["V", "4b", 0, 0.25, 0.375], ["O", "16h", 0, 0.0638, 0.2039]]}}, "values": {"volume_Å3_per_atom": 12.75, "density_g_per_cm3": 6.3, "formation_energy_eV_per_atom": -3.248, "cohesive_energy_eV_per_atom": 6.64, "band_gap_eV": 3.32, "least_direct_gap_eV": 3.32, "magnetic_order": "none"}, "measured": ["Measured at 298 K: a = 7.023 Å and c = 6.230 Å (Patwe et al., American Mineralogist, 2009; COD 9013518). The relaxed volume is 0.4% smaller. In the measured cell, the relaxed fractional coordinates put every atom within 0.03 Å of its measured place."], "notes_on_the_results": {"notes": ["Relaxed LuVO₄: space group I4_1/amd, 12 atoms in the primitive cell, 12.75 Å³ per atom, 6.30 g/cm³", "Neighbours: Lu has 8 O (4 at 2.24 and 4 at 2.41 Å) [distorted LuO₈ triangular dodecahedron]. V has 4 O at 1.71 Å [VO₄ tetrahedron, angles 101 to 114°]. O has 1 V at 1.71 Å and 2 Lu at 2.24 and 2.41 Å. The shortest Lu–V distance is 3.11 Å, Lu–Lu 3.84 Å and V–V 3.84 Å.", "Formation energy: −3.248 eV per atom, from hcp Lu (space group P6_3/mmc, ferromagnetic in r²SCAN, unlike the real metal; the moments lower it by about 25 meV per atom), bcc V (space group Im-3m) and O₂ molecules.", "Magnetism: no moments survive from a start with parallel spins.", "Band gap (r²SCAN): 3.32 eV, direct, at Γ."]}, "run_times": {"this_calculation": ["r²SCAN single point, 2 runs (12 atoms): 7 s (4×4×4 k-mesh, spin-polarised) and 7 s (256 k-points) on 4 vCPUs.", "r²SCAN relaxation (12 atoms, 4×4×4 k-mesh, 5 steps): 8 s on 4 vCPUs (AMD EPYC 9R45).", "r²SCAN single point with band energies, 2 runs (12 atoms, 4×4×4 k-mesh): 4 s (bands at 4 k-points) and 6 s (bands at 60 k-points) on 4 vCPUs (AMD EPYC).", "Together these used 2.1 vCPU-minutes."]}}